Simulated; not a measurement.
{"formula": "CoSbF5", "space_group": "C2/c", "property": "refractive index and optical absorption", "method": {"name": "r²SCAN+U by independent particles, moved to HSE06's gap, without excitons, local fields, phonons or spin–orbit coupling", "program": "dft", "known_error": "We have no test on magnets, and in our tests on 54 other crystals with direct gaps over 1.2 eV, it missed the refractive index measured below the gap by 3% on average."}, "notes": ["In a magnet one shift for all transitions is crude, and those within an ion's own shell, which colour many such crystals, are missing. If p, d or f levels of Sb form a band edge, spin–orbit coupling mixes them, which can brighten a weak or forbidden transition, though not one that parity forbids, and can shrink the spread between polarisations.", "The onsets share the error of HSE06's gap. In our tests on 44 magnetic insulators of 3d metals, HSE06 missed the measured gap, mostly an edge of absorption, by 0.7 eV on average, and was usually too wide.", "Coordinates of k are in the reciprocal axes of the conventional cell.", "The remaining notes are on the crystal's structure and ground state.", "In our tests on five chlorides and bromides, the gap in r²SCAN with a U was up to 1.5 eV too narrow. We have tested no fluoride, whose gap may be several eV too narrow.", "r²SCAN+U can choose the wrong magnetic order, or give one to a crystal that really has none."], "values": {"refractive_index_at_long_wavelengths": 1.68, "electronic_permittivity": 2.82, "refractive_index_at_589_nm": 1.71, "refractive_index_at_589_nm_by_polarisation": {"along b": 1.65, "along a": 1.72, "perpendicular to the ab plane": 1.75}, "birefringence_at_long_wavelengths": 0.098, "birefringence_at_589_nm": 0.107, "abbe_number": 37, "onset_of_direct_absorption_at_1_per_μm_eV": 4.98, "onset_above_band_gap_eV": 0.34, "onset_of_direct_absorption_at_10_per_μm_eV": 5.8, "direct_absorption_at_589_nm_per_μm": 0, "efficiency_of_an_ideal_solar_cell_0.5_μm_thick_by_direct_absorption_percent": 0.0}, "structure": {"cell": {"a": 6.971, "b": 7.317, "c": 7.425, "beta": 98.25}, "sites": [["Co", "4a", 0, 0, 0], ["Sb", "4e", 0, 0.455, 0.25], ["F", "4e", 0, 0.9097, 0.25], ["F", "8f", 0.1166, 0.25, 0.1313], ["F", "8f", 0.2137, 0.4264, 0.4847]], "relaxed_in": "r²SCAN+U (U = 2.3 eV on Co)", "starting_structure": "a calculated one from the Alexandria database"}, "ground_state": {"method": "r²SCAN+U", "program": "dft", "energy_above_hull_meV_per_atom": 68, "magnetic_order": "antiferromagnetic"}, "notes_on_the_results": {"notes": ["Every transition is moved up by 0.86 eV, which makes the least direct gap 4.67 eV, as in HSE06. The band gap in HSE06 is 4.65 eV, and without phonons nothing is absorbed between the two.", "The transition across r²SCAN+U's least direct gap, at the zone-boundary point k = (0.5, 0.5, 0), is forbidden or nearly so: its Kane energy 2|p|²/m is under 0.01 eV. The first transition at that point whose mean Kane energy is 1 eV or more lies 3.00 eV higher.", "Direct absorption that is under 1 per μm, but can still matter in a thick piece, begins at the least direct gap of 4.67 eV.", "Some polarisation reaches 1 per μm at 4.83 eV, and at 5.73 eV all of them do, a spread of 0.90 eV. The first polarisation lies at 13° from a and the last along b, 90° apart. In between, the strongest absorption falls back to 0.54 per μm, at 4.90 eV.", "Up to 12 eV, the mean ε₂, smoothed, has peaks of 2.4 at 6.3 eV, 2.3 at 7.0 eV and 3.2 at 8.3 eV."]}, "run_times": {"this_property": ["HSE06 single point with band energies (14 atoms, 30 k-points, bands at 4 k-points, spin-polarised): 48 s on 16 vCPUs (AMD EPYC).", "r²SCAN+U single point with independent-particle optics, 2 runs (14 atoms, 225 k-points, spin-polarised): 87 s (1 k-point for the optics, 35 empty bands) and 16 min (52 empty bands) on 16 vCPUs (AMD EPYC).", "Together these used 4.9 vCPU-hours."]}}